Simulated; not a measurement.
{"series": "Hf0.5Zr0.5O2 with 2 X on cation sites and 2 anion vacancies, in a cell of 32 formula units, as a (111) film at -2% strain", "what_changes": "the element X", "about": "These values are gathered from the members' own records, and the series may have further members that aren't given here. A pair of members is compared in the methods that have both. The methods disagree on it if two put it in opposite orders, each by more than any stated margin, and it's otherwise too close to tell if one is within that margin. Signs are counted likewise. A percentage is null where the mean size is within the margin. Agreement between methods doesn't show that they're right.", "quantities": [{"quantity": "the monoclinic (P2₁/c) phase's energy over that of the polar phase in the film's named orientation, in meV per formula unit"}, {"quantity": "the tetragonal (P4₂/nmc) phase's energy over that of the polar phase in the film's named orientation, in meV per formula unit"}, {"quantity": "the best-oriented polar phase's energy over that of the polar phase in the film's named orientation, in meV per formula unit"}, {"quantity": "the polar phase's gap, in eV", "methods_and_checks": ["DFT, from structures that the learned potential PET-MAD proposed. Each semilocal functional has its own relaxations, and any other method is a single point on those of r²SCAN+rVV10. A film is a bulk cell, strained from its own composition's stress-free polar phase. The gap counts a defect's level. The nearest checks against measurements follow. The HSE06 gap, against a film of Hf0.5Zr0.5O2: 6% too high on 1 value (mark 10%). This met our marks."], "agreement": {"margin": 0.03, "all methods": {"on_each_pair's_order": {"agree": 4, "disagree": 0, "too_close_to_tell": 2}}}}, {"quantity": "the barrier to uniform reversal across the cation planes, in meV per formula unit"}, {"quantity": "the barrier on the lowest free path found, in meV per formula unit"}, {"quantity": "the polarisation that reverses across the cation planes, in μC/cm²", "methods_and_checks": ["DFT, from structures that the learned potential PET-MAD proposed. Each semilocal functional has its own relaxations, and any other method is a single point on those of r²SCAN+rVV10. A film is a bulk cell, strained from its own composition's stress-free polar phase. The nearest checks against measurements follow, for r²SCAN+rVV10. The polarisation by the tetragonal route, against spontaneous ones inferred from Y-doped HfO2 films: 12% off on 3 values (mark 20%). This met our marks. That polarisation, against √3 times the remanent one of (111) HfO2 films with Ce, Y or Zr: 2.1 times as large on 5 values (mark 20%); the changes are 46% off; 2 of 2 go the right way. This missed our marks. A remanent value counts only the part of a film that is polar and switches."], "agreement": {"margin": 0.3, "all methods": {"on_each_pair's_order": {"agree": 6, "disagree": 0}}}}]}